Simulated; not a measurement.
{"formula": "Ca4LaMg5", "space_group": "P4/mmm", "property": "orbital make-up of the electronic states", "method": {"name": "r²SCAN, with Löwdin's projections of the states", "program": "our DFT code", "known_error": "In our tests on 61 crystals, our DFT code and VASP agreed within 0.05 eV on a centre and 1 point on a share nine times in ten, but another choice of orbitals often changes a share by 10 to 60% of itself, and typically moves a centre by 0.1 eV, or by 0.3 for an early metal's d and 0.7 for a metal's p."}, "notes": ["Our DFT code projects the states on free atoms' orbitals, made orthogonal by Löwdin's method, and our own script averages over energy, so counts and shares are approximate.", "A shell's centre is the mean energy of the middle 80% of its filled states, over all its element's atoms, and its marks are the means around their 10% and 90% points. Its count includes its share of the bonds, so a formally empty shell has one too.", "Energies are from the Fermi level, and states are counted down to −12 eV, or −17 for La 5d. A shell may have gaps between its marks, so its centre is a mean and needn't be a level. Weight in a distant band can pull a mark far out, and the centre too.", "Densities of states are of both spins, and are converged to about 5%, except beside narrow peaks and in dips. Those at the Fermi level are averaged over about 0.1 eV, so beside a steep edge they take in its tail.", "The empty d shell of Ca is projected on for the shares, and not for the counts.", "The d shells of Ca and La are wide enough to take in part of the neighbours' states, so their weight in the filled states and at the Fermi level can be too high.", "The f shell of La is empty in the free atom, so its count is mixed in from other states, and its weight in the filled states and at the Fermi level depends much on the projection."], "caution": "Some of these results are doubtful; see the notes after them.", "values": {"filled_shells": {"La 5d": {"electrons_per_atom": 2.9, "centre_eV": -1.04, "lower_mark_eV": -2.6, "upper_mark_eV": -0.2}, "La 4f": {"electrons_per_atom": 0.1, "centre_eV": -0.55, "lower_mark_eV": -1.6, "upper_mark_eV": -0.1}}, "states_at_the_fermi_level_per_eV_per_atom": 0.8, "mean_states_per_eV_per_atom_in_ranges_from_the_fermi_level": {"−1.5 to 0 eV": 0.67, "−0.3 to 0 eV": 0.9, "0 to 0.3 eV": 0.72, "0 to 1.5 eV": 0.73}, "shares_at_the_fermi_level_percent": {"Ca 3d": 39, "La 5d": 18, "La 4f": 2, "the rest": 41}, "states_at_the_fermi_level_per_eV_per_atom_of_its_element": {"Ca 3d": 0.79, "La 5d": 1.42, "La 4f": 0.12}}, "structure": {"cell": {"a": 3.958, "c": 20.119}, "sites": [["Ca", "2g", 0, 0, 0.2014], ["Ca", "2g", 0, 0, 0.4004], ["La", "1a", 0, 0, 0], ["Mg", "1d", 0.5, 0.5, 0.5], ["Mg", "2h", 0.5, 0.5, 0.102], ["Mg", "2h", 0.5, 0.5, 0.3016]], "relaxed_in": "r²SCAN", "starting_structure": "a calculated one from the Alexandria database"}, "ground_state": {"method": "r²SCAN", "program": "our DFT code", "energy_above_hull_meV_per_atom": 20, "magnetic_order": "ferromagnetic", "kind_of_order_is_decided_in_this_method": false}, "notes_on_the_results": {"notes": ["Within 1.5 eV of the Fermi level the density of states, per eV and atom and averaged over about 0.1 eV, is highest (1.00) at the upper end of that range. Within 1.5 eV of the Fermi level it is lowest (0.36) at the lower end of that range.", "The rest of the states lies in shells that aren't named, such as most elements' outer s, or in no orbital, as between the atoms. At the Fermi level it is so large that the named shells are a poor description. Most metals' empty p shells aren't projected on, so their neighbours' counts and shares take in part of that weight.", "The remaining notes are on the crystal's structure and ground state.", "The magnetic order is undecided, since the lowest states are too close to rank with confidence. DFT often gives a metal weak moments that the real one lacks, so this one's may not be real."]}, "run_times": {"this_property": ["Our DFT code, r²SCAN single point with density of states, 2 runs (10 atoms, 243 k-points, 1,156-point k-mesh for the density of states, spin-polarised): 44 to 46 s each on 16 vCPUs (AMD EPYC).", "Of these, the runs added for the analysis of the shells (methods run: r²SCAN) used 12 vCPU-minutes.", "Of these, the runs added for the analysis of the Fermi level (methods run: r²SCAN) used 12 vCPU-minutes.", "A calculation may also rest on runs that weren't added for it."]}}